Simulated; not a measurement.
{"property": "adsorption energy", "adsorbate": "F", "adsorbate_name": "fluorine atom", "adsorbate_formula": "F", "surface": "bare Ag(111)", "series": ["Adsorption of single atoms on bare Ag(111), changing the element", "Adsorption of the radicals CH3, NH2, OH and F on bare Ag(111), changing the element", "Adsorption of F on the close-packed faces of bare metals, changing the metal"], "definition": "The energy of the slab with one adsorbate, less those of the relaxed clean slab and the free adsorbate, so that a negative one means binding. It has no zero-point, thermal or spin–orbit term.", "method": "Plane-wave PAW DFT, with a dipole correction and Gaussian smearing of 0.2 eV, extrapolated to none. r²SCAN+rVV10 relaxed the slabs at a cutoff of 570 eV with a shifted 2×2 mesh, and their energies are single points with a shifted 4×4 mesh. rev-vdW-DF2, vdW-DF2 and RPBE each relaxed the lowest structure and its references again, with no search of its own (so a looser form may be lower in it) and with the slab scaled to its own lattice, at 510 eV (570 for vdW-DF2). The free adsorbate is in a box, at Γ with 0.01 eV of smearing. The DFT code's cutoffs are the middle of a smooth edge, and its single points have its search for lower electronic states. The slab's runs have no spin, and that with the adsorbate was tested for a magnetic state.", "slab": "The slab was cut from the bulk crystal, with 4 atomic layers. The lowest 2 are held at the bulk's places. Its cell has 64 Ag, and one adsorbate on one side, which is 0.87 per nm².", "search": "The learned potential PET-MAD with D3 and another learned potential proposed poses from 128 starts and 8 further moves. DFT took a few steps in 4 trials, and went on to relax 3. The search didn't look for reactions with the surface or for sites beneath it, which may lie lower. Starts were put in contact, so a barrier may lie between the gas and a structure here.", "known_errors": "Against 21 measured energies of atoms, CH₃, CO and NO on late transition metals, most at a higher coverage than ours, r²SCAN+rVV10 failed our check. It missed them by 0.55 eV on average (23% of their mean), always binding too strongly, and changes between like cases by 0.14 eV (38%). The other methods' errors in the energies were 20% in rev-vdW-DF2, 8% in vdW-DF2 and 8% in RPBE. For CO and NO alone r²SCAN+rVV10's error was 51%, and it put CO on another site on 4 of 5 metals where it is measured on top. None of those adsorbates had F. Against the RPA on its own structures, on Cu, Ru, Mo and TiN, r²SCAN+rVV10 bound molecules more strongly by 0.42 eV on average (44%, in 38 cases), and atoms and radicals by 0.45 eV (12%, in 17). rev-vdW-DF2 did so by 21% and 13%. In 70 random cases, two searches that were at least as thorough as this one differed by over 0.05 eV in five (by up to 1.2 eV, or about 50%), and in a sixth only one of them found a minimum with the molecule whole. So a lower structure is missed in a few per cent or more. In 25 cases, 1.3 to 2 times the area moved the energy by 0.02 eV on average (1%), and 0.19 at most. On ten metallic faces two more held layers moved CO's and O's energies by 0.06 eV on average (2%), and by 0.13 at most.", "adsorption_energy_eV": {"r²SCAN+rVV10": -3.78, "rev-vdW-DF2": -3.78, "vdW-DF2": -3.72, "RPBE": -3.4}, "the_same_from_half_of_F2_eV": {"r²SCAN+rVV10": -2.92, "rev-vdW-DF2": -2.6, "vdW-DF2": -2.81, "RPBE": -2.42}, "in_r²SCAN+rVV10": {"geometry": {"about": "A bond here is a distance within 0.4 Å of the sum of two covalent radii, or 0.3 Å with H.", "binding": "It is bonded to 3 Ag of the surface, in a hollow with no atom of the next layer beneath it.", "bonds_to_the_surface": {"adsorbate F to surface Ag": {"ang": [2.29, 2.29, 2.31], "bond_index_ICOBI": [0.11, 0.11, 0.1]}}, "height_of_its_lowest_F_over_the_outermost_Ag_ang": 1.5, "largest_move_in_the_slab_but_for_H_ang": {"Ag": 0.09}, "shortest_distance_to_its_periodic_images_ang": 11.53}, "parts_of_the_energy_eV": {"straining_the_slab": 0.08, "joining_the_two_in_those_shapes": -3.86}, "rVV10's_term_within_the_whole_eV": -0.09, "bader_charges_e": {"net_on_the_adsorbate's_atoms": -0.72, "at_its_closest_bonds_before_and_after": {"surface Ag": [-0.02, 0.17]}}, "work_function_clean_and_covered_eV": [4.51, 4.78], "d_band_centre_of_the_clean_site_from_the_fermi_level_eV": {"Ag": -4.39}, "moments_muB": {"free_adsorbate": 1.0, "clean_slab": 0.0, "slab_with_the_adsorbate": 0.0, "of_which_on_the_adsorbate_by_hirshfeld": 0.0}, "vibrations": {"about": "Harmonic and unscaled. The slab is fixed but for atoms bonded to the adsorbate (unless 6.5 or more times as heavy as their partner), so some modes are partly the slab's. The zero-point change is with all of it fixed. The adsorbed list has only modes with over 12% of their kinetic energy on the adsorbate. Modes against the surface are rough, and those under 100 cm⁻¹ aren't listed.", "adsorbed_per_cm": [313], "change_of_zero_point_energy_on_adsorption_eV": 0.04}, "other_relaxed_structures": [{"binding": "It is bonded to 3 Ag of the surface, in a hollow with an atom of the next layer beneath it.", "closest_bonds": ["adsorbate F to surface Ag, 2.30 Å", "adsorbate F to surface Ag, 2.30 Å"], "energy_from_the_same_zero_eV": -3.75}], "structure": {"about": "In Å, from the slab's nearest atom, with z along the outward normal.", "cell_ang": [[11.53, 0.0, 0.0], [-5.765, 9.985, 0.0], [0.0, 0.0, 24.0]], "adsorbate": ["F -1.50 -0.89 1.48"], "nearest_atoms_of_the_slab": ["Ag 0.00 0.00 0.00", "Ag -1.52 -2.64 0.00", "Ag -3.03 -0.01 0.00", "Ag 1.39 -2.56 -0.04", "Ag -4.42 -2.56 -0.04", "Ag -1.52 2.47 -0.04", "Ag -0.08 -1.71 -2.33", "Ag -1.51 0.77 -2.34", "Ag -2.95 -1.71 -2.34", "Ag 2.83 -0.05 -0.02"]}}, "as_the_other_functionals_relaxed_it": {"rev-vdW-DF2": {"lattice_longer_by_percent": 0.8, "bond_from_its_F_to_Ag_ang": 2.32}, "vdW-DF2": {"lattice_longer_by_percent": 6.2, "bond_from_its_F_to_Ag_ang": 2.36}, "RPBE": {"lattice_longer_by_percent": 3.3, "bond_from_its_F_to_Ag_ang": 2.37}}, "orbital_levels_from_the_vacuum_eV": {"about": "An empty level within 1.2 eV of the vacuum is left out.", "r²SCAN+rVV10": {"free_adsorbate": {"highest_filled": -10.74, "lowest_empty": -8.07}}}, "runs_below": "They are those on the slab with its adsorbate, and any that ran out of memory. The references' had like inputs, and are left out with their warnings. The first steps were stopped after six on purpose, which the DFT code can call a failure.", "run_times": ["relaxations with a learned potential, and not DFT (65 atoms): 4 s on one shared H100.", "search for poses with the learned potential PET-MAD-S 1.6.0 and D3 (65 atoms): 265 s on 16 vCPUs (AMD EPYC).", "r²SCAN+rVV10 first steps from several poses in the DFT code (65 atoms): 635 s on 8 vCPUs (AMD EPYC).", "r²SCAN+rVV10 relaxation (65 atoms): 203 s on 8 vCPUs (AMD EPYC).", "r²SCAN+rVV10 forces at displaced structures, for vibrations, in the DFT code (65 atoms): 1,925 s on 8 vCPUs (AMD EPYC).", "r²SCAN+rVV10 single point (65 atoms): 580 s on 32 vCPUs (AMD EPYC).", "r²SCAN+rVV10 single point (65 atoms): 515 s on 16 vCPUs (AMD EPYC).", "rev-vdW-DF2 relaxation (65 atoms): 89 s on 8 vCPUs (Intel Xeon).", "rev-vdW-DF2 single point (65 atoms): 47 s on 16 vCPUs (AMD EPYC).", "vdW-DF2 relaxation (65 atoms): 125 s on 8 vCPUs (AMD EPYC).", "vdW-DF2 single point (65 atoms): 69 s on 16 vCPUs (AMD EPYC).", "RPBE relaxation (65 atoms): 102 s on 8 vCPUs (AMD EPYC).", "RPBE single point (65 atoms): 58 s on 16 vCPUs (AMD EPYC)."]}